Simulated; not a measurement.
{"formula": "Rh2MnGe", "space_group": "Fm-3m", "property": "relaxed structure and ground state", "method": {"name": "MS2", "program": "VASP 6.6.1", "in_general": "The crystal is relaxed with density functional theory in VASP, a plane-wave PAW code, using MS2, a meta-GGA functional, with spin. DFT starts from a learned potential's guess (PET-MAD or PET-OMat) where that lies near the starting structure, and from the starting structure too where the guess goes far. A few collinear magnetic orders are tried wherever a moment survives, and the relaxation keeps the starting symmetry unless such an order lowers it. All this is at 0 K, for perfectly ordered crystals, without zero-point energy, spin–orbit coupling, a Hubbard U or long-range dispersion forces. VASP gives the energies, forces and stresses, and our own optimiser moves the atoms and the cell, with the stress corrected for the finite cutoff. In our tests, runs on one structure settled in states up to 0.17 eV per atom apart, and volumes were up to 8% too small.", "caveats": ["In our tests on magnetic metals, MS2's runs in VASP on one structure settled in states up to 0.17 eV per atom apart."]}, "values": {"volume_Å3_per_atom": 13.55, "density_g_per_cm3": 10.21, "formation_energy_eV_per_atom": -0.557, "band_gap_eV": 0.0, "magnetic_order": "ferromagnetic", "net_spin_moment_μB_per_formula_unit": 5.01, "largest_atomic_spin_moment_μB": 3.72}, "structure": {"cell": {"a": 6.008}, "sites": [["Rh", "8c", 0.25, 0.25, 0.25], ["Mn", "4a", 0, 0, 0], ["Ge", "4b", 0.5, 0.5, 0.5]], "relaxed_in": "MS2", "starting_structure": "a calculated one from the Materials Project", "before_relaxation": {"space_group": "Fm-3m", "cell": {"a": 6.041}, "sites": [["Rh", "8c", 0.25, 0.25, 0.25], ["Mn", "4a", 0, 0, 0], ["Ge", "4b", 0.5, 0.5, 0.5]]}}, "notes_on_the_results": {"notes": ["Relaxed Rh₂MnGe: space group Fm-3m, 4 atoms in the primitive cell, 13.55 Å³ per atom, 10.21 g/cm³", "Neighbours: Rh has 4 Mn at 2.60 Å, 4 Ge at 2.60 Å and 6 Rh at 3.00 Å. Mn has 8 Rh at 2.60 Å and 6 Ge at 3.00 Å. Ge has 8 Rh at 2.60 Å and 6 Mn at 3.00 Å.", "Formation energy: −0.557 eV per atom, from fcc Rh (space group Fm-3m), antiferromagnetic distorted δ-Mn (space group I4/mmm, not its usual form) and Ge (space group Fd-3m).", "Magnetism: ferromagnetic, with a net moment of 5.01 μB per formula unit (μ₀M = 1.076 T). The moments within atomic spheres, whose radii are about 0.4 of each atom's shortest bond and so grow with it, are Rh 0.57, Mn 3.72 μB.", "This is the lowest state found from six collinear starts. On the structure relaxed from parallel spins, rougher runs with fewer k-points give the states these energies in meV per Mn, by the share of Mn–Mn pairs that are opposed: parallel, 0; 1/4 at 4.25 Å and half at 6.01 Å, +134; 2/3 at 4.25 Å and 1/3 at 6.01 Å, +169; 2/3 at 4.25 Å and none at 6.01 Å, +174. One opposed order ends in a cell of another shape, which differs from this one by a strain of up to 11%, and lies 38 meV per Mn above this state. That isn't a coupling of the spins, so the list's differences are counted instead. An order that turns over less often, as with two layers up and two down, or unevenly, as with one spin in four, lies closer to parallel spins, at +134 meV per Mn in the rougher runs, but isn't counted as the best other state. The list leaves out further states, from +180 up.", "Band gap (MS2): none, so it is a metal. The density of states at the Fermi level, averaged over about 0.1 eV, is 0.26 per eV per atom. Its spin polarisation is 95%, in favour of the majority spin."]}, "run_times": {"this_calculation": ["VASP, MS2 single point, 6 runs (spin-polarised, light settings): from 64 s (4 atoms, 5×5×5 k-mesh) to 7.0 min (8 atoms, 256 k-points) on 4 vCPUs (AMD EPYC), summing to 23 min.", "VASP, MS2 single point, 3 runs (spin-polarised): from 7.5 min (8 atoms, 392 k-points) to 11 min (16 atoms, 128 k-points, light settings) on 16 vCPUs (AMD EPYC), summing to 29 min.", "The learned potential PET-OMat, finite-difference Hessian to precondition DFT's relaxation, 5 runs: from 7 s to 10 s (both of those: 4 atoms) on 4 vCPUs (AMD EPYC), summing to 41 s.", "VASP, MS2 relaxation, 5 runs (spin-polarised): from 3.5 min (4 atoms, 7×7×7 k-mesh, 3 steps) to 18 min (8 atoms, 392 k-points, 3 steps) on 16 vCPUs, summing to 57 min.", "VASP, MS2 single point with band energies (4 atoms, 2,000 k-points, bands at 83 k-points, spin-polarised): 8.7 min on 16 vCPUs (AMD EPYC).", "Together these used 27 vCPU-hours."]}}